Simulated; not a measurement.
{"material": "amorphous Ti₀.₉Zn₀.₁O₁.₉ on GaN", "family": "amorphous insulators on GaN and silicon carbide", "design": {"channel": "GaN", "host": "Ti", "guest": "Zn", "share": 0.1, "nitrogen": 0}, "what": "one cell of amorphous Ti₀.₉Zn₀.₁O₁.₉", "formula": "Ti33Zn4O70", "method": "Quenched from the melt with the learned potential PET-MAD, which also gave the vibrations, and relaxed with its cell in r²SCAN (our DFT code). The gap with vibrations is from one snapshot, so its difference from the gap at rest is noisy. A gap is at Γ. It passes over one filled level for every 20 anions, and up to as many empty ones that are spread over fewer than ten atoms. Our DFT code is version 0.2.0, and VASP is version 6.6.1, in our patched build r10. PET-MAD gives forces in two ways, as the gradient of its energy and by a quicker direct prediction, which needn't agree with it. This cell was quenched with the gradient, and the glasses in the method's own check against measurements with the direct forces. The optical permittivity is from r²SCAN in VASP.", "check_against_measurements": {"summary": "Barriers for holes were compared with 18 photoemission values from three groups, mostly of simple oxides on GaN. A change of insulator within one group's values was 0.63 eV off, against 1.03 eV for predicting no change, but among the metal oxides alone it was hardly better than predicting no change. Barriers for electrons failed the same check (1.6 eV off, no better than no change), and oxynitrides, the interface's own dipole and the other properties are unchecked.", "properties": {"barrier for holes": {"bar": "missed, with an error in a change of 0.63 eV, where 0.5 was allowed and predicting no change gives 1.03", "least_change_taken_as_resolved": "0.65 eV"}}, "failed": {"barrier for electrons": "an error in a change of 1.63 eV, against a bar of 0.50 and 1.60 for predicting no change"}}, "known_limit": "Against 12 measured cases on GaN and SiC, ten of this method's conduction edges were within about 0.8 eV, as often high as low. MgO's was about 3 eV too low, and that of an oxide of Al and Ti 1.5 eV too high. So a change in the barrier for electrons between insulators was no better than predicting none.", "caveats": ["By our own rule, a cell is partly crystallised if its cations' strongest Bragg peak is over half a perfect crystal's. Glassy ones have 0.15 to 0.4 of it, and some lie between.", "The hybrid's gaps of these glasses can miss those of real films by about 2 eV either way. Silica's is 9.9 eV against a measured 8.9 (Afanas'ev and Stesmans, 2000), and MgO's barriers on GaN are 2.3 eV for holes and 0.1 for electrons, against a measured 1.2 and 2.8 (Supardan and colleagues, 2019)."], "quench_ps": 14.7, "partly_crystallised": false, "density_g_cm3": 3.322, "optical_permittivity_zz": 4.413, "gap_ev": {"r2scan": 3.397, "hse06": 4.636, "dielectric_dependent_pbe0": 5.173, "dielectric_dependent_pbe0_with_vibrations": 4.834}, "cations": {"Ti": {"anions_around": 5.0, "median_bond_angstrom": 1.89}, "Zn": {"anions_around": 4.0, "median_bond_angstrom": 1.984}}, "largest_force_left_ev_angstrom": 0.045, "structure_from_learned_potential": {"lattice_angstrom": [[11.485, 0.0, 0.0], [0.0, 11.485, 0.0], [0.0, 0.0, 11.485]], "sites_fractional": [["Ti", 0.0573, 0.0294, 0.1836], ["Ti", 0.9151, 0.8024, 0.3235], ["Ti", 0.54, 0.8512, 0.7876], ["O", 0.3739, 0.4424, 0.3868], ["Ti", 0.224, 0.1104, 0.4113], ["O", 0.0636, 0.564, 0.8448], ["Ti", 0.4979, 0.2201, 0.5842], ["O", 0.2213, 0.6413, 0.0708], ["O", 0.1572, 0.8243, 0.9048], ["O", 0.5683, 0.9731, 0.4582], ["O", 0.9274, 0.9591, 0.2311], ["Ti", 0.4794, 0.4097, 0.2785], ["O", 0.444, 0.6109, 0.9388], ["O", 0.2615, 0.1911, 0.8134], ["O", 0.9901, 0.5326, 0.6162], ["O", 0.5807, 0.2451, 0.4591], ["O", 0.8336, 0.3375, 0.642], ["O", 0.4697, 0.4373, 0.7954], ["Ti", 0.8425, 0.4934, 0.6445], ["Ti", 0.9948, 0.9124, 0.8807], ["Ti", 0.4351, 0.9388, 0.5414], ["Ti", 0.1272, 0.5838, 0.6869], ["O", 0.1982, 0.1399, 0.5597], ["O", 0.6454, 0.9709, 0.7926], ["Zn", 0.7915, 0.9737, 0.1294], ["O", 0.5777, 0.8325, 0.9613], ["O", 0.8672, 0.239, 0.3392], ["Ti", 0.5595, 0.3204, 0.8393], ["Ti", 0.8773, 0.313, 0.197], ["O", 0.3552, 0.8143, 0.1102], ["O", 0.2013, 0.9513, 0.1948], ["Zn", 0.9457, 0.115, 0.4222], ["O", 0.0709, 0.9833, 0.0252], ["O", 0.7177, 0.1025, 0.023], ["O", 0.7912, 0.1836, 0.8318], ["O", 0.0371, 0.7828, 0.4178], ["Ti", 0.6065, 0.6743, 0.9616], ["O", 0.0841, 0.0534, 0.3642], ["Ti", 0.3387, 0.5213, 0.8194], ["Ti", 0.3259, 0.8715, 0.2778], ["O", 0.6808, 0.3774, 0.9233], ["O", 0.8132, 0.6603, 0.315], ["O", 0.7274, 0.2786, 0.1455], ["O", 0.272, 0.6661, 0.7745], ["Ti", 0.338, 0.1636, 0.9467], ["Ti", 0.2253, 0.8983, 0.0285], ["O", 0.3836, 0.3228, 0.5824], ["O", 0.412, 0.4936, 0.1592], ["O", 0.486, 0.218, 0.9381], ["O", 0.2063, 0.5944, 0.5231], ["Ti", 0.1743, 0.2825, 0.1806], ["O", 0.904, 0.0031, 0.7814], ["O", 0.9716, 0.567, 0.0367], ["O", 0.6811, 0.8634, 0.1891], ["O", 0.5242, 0.8279, 0.6282], ["O", 0.798, 0.8795, 0.4014], ["O", 0.7627, 0.6412, 0.0136], ["O", 0.4529, 0.5645, 0.5875], ["O", 0.3339, 0.991, 0.3972], ["O", 0.5031, 0.2602, 0.2198], ["Ti", 0.136, 0.5271, 0.0145], ["O", 0.2642, 0.2269, 0.0691], ["O", 0.6101, 0.7295, 0.4221], ["Ti", 0.1592, 0.1236, 0.7123], ["Ti", 0.3417, 0.4753, 0.5419], ["Ti", 0.6438, 0.8797, 0.3593], ["O", 0.6793, 0.0779, 0.2763], ["O", 0.2862, 0.849, 0.581], ["O", 0.0391, 0.1915, 0.179], ["O", 0.4843, 0.8559, 0.2818], ["O", 0.8726, 0.4661, 0.2175], ["O", 0.2695, 0.7579, 0.3585], ["Ti", 0.3882, 0.6292, 0.086], ["Ti", 0.7685, 0.0236, 0.8734], ["Ti", 0.1766, 0.747, 0.4978], ["Zn", 0.5798, 0.6618, 0.6224], ["O", 0.6125, 0.4891, 0.3204], ["O", 0.936, 0.7681, 0.8493], ["O", 0.8209, 0.543, 0.7909], ["O", 0.1289, 0.4255, 0.1407], ["O", 0.1088, 0.745, 0.6539], ["O", 0.0226, 0.2017, 0.7103], ["O", 0.135, 0.9735, 0.755], ["O", 0.4287, 0.0698, 0.6165], ["O", 0.2434, 0.4661, 0.6936], ["Ti", 0.2391, 0.8243, 0.7481], ["Ti", 0.9151, 0.6202, 0.8909], ["Ti", 0.8602, 0.6147, 0.1491], ["Ti", 0.5339, 0.8684, 0.1217], ["O", 0.725, 0.5665, 0.5543], ["O", 0.6057, 0.6967, 0.7959], ["O", 0.8361, 0.1183, 0.5446], ["O", 0.9493, 0.7405, 0.1753], ["O", 0.5426, 0.6849, 0.1149], ["O", 0.5122, 0.0243, 0.1124], ["Ti", 0.773, 0.2624, 0.9822], ["Ti", 0.6031, 0.1514, 0.1632], ["O", 0.8556, 0.9316, 0.9762], ["O", 0.2363, 0.2399, 0.3215], ["Ti", 0.6907, 0.5998, 0.3984], ["O", 0.9104, 0.3044, 0.0306], ["Ti", 0.8694, 0.1897, 0.6829], ["Zn", 0.7206, 0.1781, 0.4134], ["O", 0.3128, 0.0086, 0.9716], ["O", 0.3815, 0.873, 0.8008], ["O", 0.5957, 0.247, 0.7067], ["O", 0.2558, 0.4555, 0.9326]]}, "structure_after_r2scan": {"lattice_angstrom": [[11.332, 0.126, -0.271], [0.126, 11.288, 0.238], [-0.271, 0.238, 11.584]], "sites_fractional": [["Ti", 0.0564, 0.0243, 0.1729], ["Ti", 0.9153, 0.8032, 0.316], ["Ti", 0.5373, 0.855, 0.7875], ["O", 0.3686, 0.4348, 0.4016], ["Ti", 0.2081, 0.1062, 0.4166], ["O", 0.0664, 0.5621, 0.8509], ["Ti", 0.4977, 0.2191, 0.5794], ["O", 0.2252, 0.658, 0.0632], ["O", 0.1428, 0.8147, 0.8956], ["O", 0.5736, 0.9894, 0.4683], ["O", 0.9223, 0.9613, 0.2142], ["Ti", 0.4877, 0.4007, 0.3134], ["O", 0.4527, 0.6002, 0.9565], ["O", 0.2837, 0.1641, 0.8292], ["O", 0.9893, 0.5328, 0.6219], ["O", 0.5665, 0.2726, 0.4445], ["O", 0.829, 0.3388, 0.6332], ["O", 0.4737, 0.4479, 0.7884], ["Ti", 0.8408, 0.4939, 0.6481], ["Ti", 0.9915, 0.9053, 0.8689], ["Ti", 0.4367, 0.9411, 0.5402], ["Ti", 0.127, 0.5834, 0.6923], ["O", 0.1944, 0.1413, 0.5634], ["O", 0.6357, 0.9811, 0.7842], ["Zn", 0.7928, 0.96, 0.1019], ["O", 0.5695, 0.8362, 0.9607], ["O", 0.8603, 0.2174, 0.3263], ["Ti", 0.5534, 0.3167, 0.8339], ["Ti", 0.8797, 0.3045, 0.1927], ["O", 0.3626, 0.8045, 0.1307], ["O", 0.1911, 0.9275, 0.1977], ["Zn", 0.911, 0.0614, 0.4085], ["O", 0.0625, 0.9698, 0.0199], ["O", 0.7244, 0.1005, 0.009], ["O", 0.7973, 0.192, 0.8243], ["O", 0.0446, 0.7844, 0.4083], ["Ti", 0.6045, 0.674, 0.9702], ["O", 0.0738, 0.045, 0.3617], ["Ti", 0.3425, 0.5229, 0.833], ["Ti", 0.3294, 0.871, 0.2844], ["O", 0.6762, 0.3793, 0.9122], ["O", 0.8197, 0.6631, 0.3169], ["O", 0.7261, 0.2759, 0.1329], ["O", 0.2745, 0.6674, 0.7813], ["Ti", 0.36, 0.128, 0.9686], ["Ti", 0.2112, 0.8639, 0.0348], ["O", 0.3802, 0.316, 0.5982], ["O", 0.4142, 0.4995, 0.1898], ["O", 0.4921, 0.2232, 0.9483], ["O", 0.2027, 0.5911, 0.529], ["Ti", 0.1838, 0.2733, 0.1733], ["O", 0.8993, 0.0099, 0.768], ["O", 0.9792, 0.5725, 0.0403], ["O", 0.68, 0.8745, 0.1841], ["O", 0.525, 0.8241, 0.6289], ["O", 0.8137, 0.909, 0.3925], ["O", 0.7659, 0.6375, 0.0161], ["O", 0.4529, 0.5685, 0.5821], ["O", 0.3274, 0.9918, 0.3998], ["O", 0.4999, 0.2707, 0.2128], ["Ti", 0.1437, 0.5322, 0.0138], ["O", 0.2718, 0.1966, 0.0736], ["O", 0.6186, 0.7578, 0.4069], ["Ti", 0.1705, 0.1278, 0.7179], ["Ti", 0.3392, 0.4767, 0.5511], ["Ti", 0.6466, 0.9198, 0.3545], ["O", 0.6577, 0.087, 0.2768], ["O", 0.2832, 0.8546, 0.5837], ["O", 0.0421, 0.1903, 0.1709], ["O", 0.489, 0.8988, 0.2768], ["O", 0.879, 0.4597, 0.2208], ["O", 0.2947, 0.7543, 0.3777], ["Ti", 0.3974, 0.6282, 0.1028], ["Ti", 0.7652, 0.0298, 0.8607], ["Ti", 0.1822, 0.7488, 0.4989], ["Zn", 0.5818, 0.6534, 0.6412], ["O", 0.6125, 0.4996, 0.339], ["O", 0.9252, 0.7621, 0.8294], ["O", 0.8217, 0.5291, 0.7958], ["O", 0.1427, 0.4238, 0.1388], ["O", 0.1082, 0.7479, 0.6486], ["O", 0.0316, 0.2078, 0.7185], ["O", 0.1316, 0.9751, 0.7497], ["O", 0.428, 0.0699, 0.6162], ["O", 0.2455, 0.4644, 0.7064], ["Ti", 0.2331, 0.8305, 0.7436], ["Ti", 0.9126, 0.6168, 0.89], ["Ti", 0.8679, 0.6106, 0.1502], ["Ti", 0.5294, 0.8756, 0.1192], ["O", 0.7228, 0.5853, 0.5613], ["O", 0.6038, 0.6955, 0.8059], ["O", 0.8314, 0.1233, 0.542], ["O", 0.9521, 0.7432, 0.1745], ["O", 0.5525, 0.689, 0.1252], ["O", 0.498, 0.0394, 0.0843], ["Ti", 0.7769, 0.2633, 0.9721], ["Ti", 0.593, 0.166, 0.1499], ["O", 0.85, 0.9172, 0.9553], ["O", 0.2349, 0.2335, 0.3205], ["Ti", 0.6908, 0.6206, 0.4019], ["O", 0.9115, 0.3132, 0.028], ["Ti", 0.8771, 0.1855, 0.6783], ["Zn", 0.7135, 0.1997, 0.4102], ["O", 0.3008, 0.9728, 0.9814], ["O", 0.3796, 0.8809, 0.7947], ["O", 0.5938, 0.2421, 0.7038], ["O", 0.2646, 0.4527, 0.9465]]}, "run_times": ["r²SCAN and HSE06 on the channel's crystal in our DFT code (4 atoms): 11 s on 16 vCPUs (Intel Xeon).", "melt and quench of the insulator on the channel with PET-MAD, 10 runs (290 atoms): 665 to 1,755 s each on 16 vCPUs (AMD EPYC, Intel Xeon).", "r²SCAN relaxation of the stack in our DFT code, 10 runs (380 atoms): 448 to 1,219 s each on 16 vCPUs (AMD EPYC, Intel Xeon).", "melt, quench and vibrations of the glass with PET-MAD, on its energy's gradient, 6 runs (107 atoms): 3,461 to 3,886 s each on 4 vCPUs (AMD EPYC).", "r²SCAN relaxation of the glass in our DFT code, 6 runs (107 atoms): 216 to 431 s each on 16 vCPUs (AMD EPYC).", "levels of the glass in our DFT code, once with HSE06 and twice with dielectric-dependent PBE0, 6 runs (107 atoms): 321 to 784 s each on 16 vCPUs (AMD EPYC, Intel Xeon)."]}